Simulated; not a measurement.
{"material": "HfSSe on ZrSSe", "family": "stacked monolayers of transition-metal dichalcogenides", "design": {"first": "ZrSSe", "second": "HfSSe"}, "what": "The band offsets of one monolayer on another. The barrier for an electron is the second sheet's conduction edge less the first's, and for a hole the first's valence edge less the second's. Where a sheet's two faces are of different elements, the one named last faces the other sheet. A polar sheet's free structure may be given either way up. No sheet's stability was tested. Structures are Cartesian, in Å.", "method": "Each free sheet is relaxed in r²SCAN+rVV10 within its structure type, after a rough relaxation in PBEsol. Its band edges against the vacuum are HSE06's, with r²SCAN's shift by spin–orbit coupling. A slightly strained common cell, relaxed in r²SCAN+rVV10, adds the dipole that joining makes. It stands for a twisted or incommensurate stack, on which the spacing and binding depend. The sheets' mixing of states and screening of each other are left out, as are excitons, and an alloy is one ordered cell. All is in VASP, without spin polarisation.", "check_against_measurements": {"summary": "Five measured barriers for electrons, all between dichalcogenides of Mo, W or Pt, were missed by 0.07 eV on average, and the difference between two that share a sheet by 0.13 eV, against 0.29 for predicting no change. Three are differences of excitons' energies that neglect their binding, so are probably too small (Baranowski 2017, Catanzaro 2023, Zhao 2024), one is converted from a valence offset (Li 2021, with Goryca 2019's gaps), and the only one from tunnelling spectra was missed by 0.26 eV (Zhang 2025). No polar sheet, no sheet of Zr, Hf or Pd, and no gap or binding energy was checked.", "properties": {"barrier for electrons": {"bar": "missed, with only five measured junctions and four independent changes, where it asks for six of each (their error in a change was 0.13 eV, against 0.29 for predicting none)", "least_change_taken_as_resolved": "0.3 eV"}}, "failed": {"barrier for holes": "an error in a change of 1.12 eV, against a bar of 0.35 and 1.07 for predicting no change, mostly through three doubtful measurements among nine"}}, "caution": "Some of these results are doubtful; see the notes after them.", "first": {"name": "ZrSSe", "formula": "ZrSeS", "structure_type": "octahedra, like CdI₂", "edges_against_the_facing_vacuum_eV": {"r2SCAN": {"valence": -6.253, "conduction": -5.174}, "HSE06": {"valence": -6.505, "conduction": -5.016}, "HSE06_with_spin_orbit_shift": {"valence": -6.389, "conduction": -5.012}}, "edges_in_this_cell's_zone": ["Γ", "M"], "gap_eV": 1.376, "least_direct_gap_eV": 1.981, "vacuum_rise_from_far_to_facing_side_eV": 0.084, "before_relaxing": {"symbols": ["S", "Zr", "Se"], "cell": [[3.6751, 0.0, 0.0], [-1.83755, 3.18273, 0.0], [0.0, 0.0, 17.151943]], "positions": [[-0.0, 2.12182, 7.0], [0.0, 0.0, 8.450097], [1.83755, 1.06091, 10.151943]]}, "relaxed": {"symbols": ["S", "Zr", "Se"], "cell": [[3.73564, 0.0, 0.0], [-1.86782, 3.235159, 0.0], [0.0, 0.0, 17.006284]], "positions": [[-0.0, 2.156773, 7.0], [-0.0, 0.0, 8.38677], [1.86782, 1.078386, 10.006284]]}}, "second": {"name": "HfSSe", "formula": "HfSeS", "structure_type": "octahedra, like CdI₂", "edges_against_the_facing_vacuum_eV": {"r2SCAN": {"valence": -6.143, "conduction": -4.984}, "HSE06": {"valence": -6.394, "conduction": -4.838}, "HSE06_with_spin_orbit_shift": {"valence": -6.246, "conduction": -4.835}}, "edges_in_this_cell's_zone": ["Γ", "M"], "gap_eV": 1.411, "least_direct_gap_eV": 2.289, "vacuum_rise_from_far_to_facing_side_eV": 0.069, "before_relaxing": {"symbols": ["S", "Hf", "Se"], "cell": [[3.6465, 0.0, 0.0], [-1.82325, 3.157962, 0.0], [0.0, 0.0, 17.129279]], "positions": [[-0.0, 2.105308, 7.0], [0.0, 0.0, 8.438812], [1.82325, 1.052654, 10.129279]]}, "relaxed": {"symbols": ["S", "Hf", "Se"], "cell": [[3.689182, 0.0, 0.0], [-1.844591, 3.194925, 0.0], [0.0, 0.0, 16.992775]], "positions": [[-0.0, 2.12995, 7.0], [-0.0, 0.0, 8.385896], [1.844591, 1.064975, 9.992775]]}}, "alignment": "type II, with electrons in ZrSSe and holes in HfSSe, 1.26 eV apart", "barriers_from_first_into_second_eV": {"electron": 0.152, "hole": -0.117}, "stack": {"principal_strains": [[-0.0062, -0.0062], [0.0063, 0.0063]], "spacing_A": 3.425, "rigid_binding_meV_per_A2": 13.9, "rise_of_second_sheet_by_the_dipole_eV": -0.025, "before_relaxing": {"symbols": ["S", "Zr", "Se", "S", "Zr", "Se", "S", "Zr", "Se", "S", "Zr", "Se", "S", "Zr", "Se", "S", "Zr", "Se", "S", "Zr", "Se", "S", "Hf", "Se", "S", "Hf", "Se", "S", "Hf", "Se", "S", "Hf", "Se", "S", "Hf", "Se", "S", "Hf", "Se", "S", "Hf", "Se"], "cell": [[9.822308, 0.0, 0.0], [-4.911154, 8.506368, 0.0], [0.0, 0.0, 23.275059]], "positions": [[4.20956, 0.81013, 7.0], [6.314341, 1.215195, 8.38677], [4.911155, 2.835456, 10.006284], [3.507967, 4.455717, 7.0], [5.612748, 4.860782, 8.38677], [4.209561, 6.481043, 10.006284], [0.701593, 2.025326, 7.0], [2.806374, 2.430391, 8.38677], [1.403187, 4.050652, 10.006284], [2.806374, 8.101303, 7.0], [0.0, 0.0, 8.38677], [8.419122, 1.620261, 10.006284], [-0.0, 5.670912, 7.0], [2.10478, 6.075977, 8.38677], [0.701594, 7.696238, 10.006284], [7.015934, 3.240521, 7.0], [-0.701593, 3.645586, 8.38677], [-2.10478, 5.265847, 10.006284], [-3.507967, 6.886108, 7.0], [-1.403187, 7.291173, 8.38677], [2.104781, 0.405065, 10.006284], [2.41478, 5.435847, 16.275059], [1.713187, 7.461173, 14.889163], [0.31, 5.840912, 13.282284], [5.221154, 3.005456, 16.275059], [4.519561, 5.030782, 14.889163], [3.116374, 3.410521, 13.282284], [8.027528, 0.575065, 16.275059], [7.325935, 2.600391, 14.889163], [5.922748, 0.98013, 13.282284], [-1.093187, 4.220652, 16.275059], [-1.79478, 6.245977, 14.889163], [6.624341, 4.625717, 13.282284], [1.713187, 1.790261, 16.275059], [1.011594, 3.815586, 14.889163], [-0.391593, 2.195326, 13.282284], [-0.391593, 7.866238, 16.275059], [3.817967, 1.385195, 14.889163], [-2.496374, 8.271303, 13.282284], [5.922748, 6.651043, 16.275059], [0.31, 0.17, 14.889163], [3.817967, 7.056108, 13.282284]]}, "relaxed": {"symbols": ["S", "Zr", "Se", "S", "Zr", "Se", "S", "Zr", "Se", "S", "Zr", "Se", "S", "Zr", "Se", "S", "Zr", "Se", "S", "Zr", "Se", "S", "Hf", "Se", "S", "Hf", "Se", "S", "Hf", "Se", "S", "Hf", "Se", "S", "Hf", "Se", "S", "Hf", "Se", "S", "Hf", "Se"], "cell": [[9.822308, 0.0, 0.0], [-4.911154, 8.506368, 0.0], [0.0, 0.0, 23.427385]], "positions": [[4.209398, 0.810518, 7.00246], [6.314741, 1.216087, 8.399273], [4.912315, 2.835703, 10.035844], [3.508192, 4.45536, 7.002202], [5.612255, 4.860673, 8.401118], [4.212058, 6.476823, 10.021238], [0.701832, 2.02588, 7.001984], [2.80694, 2.430253, 8.400887], [1.402045, 4.05045, 10.034731], [2.805641, 8.102013, 7.002125], [-0.000176, 7.9e-05, 8.402191], [8.415054, 1.618201, 10.028776], [0.000494, 5.67101, 7.0], [2.104103, 6.076625, 8.402319], [0.701486, 7.696077, 10.034124], [7.015976, 3.23994, 7.002413], [-0.700396, 3.645154, 8.402085], [-2.101479, 5.267861, 10.030027], [-3.508044, 6.885272, 7.002094], [-1.403746, 7.2905, 8.401861], [2.103289, 0.409586, 10.021528], [2.413791, 5.435146, 16.427385], [1.712313, 7.4616, 15.051476], [0.309833, 5.840236, 13.447966], [5.220613, 3.005558, 16.426623], [4.519506, 5.030411, 15.050704], [3.11687, 3.410269, 13.45002], [8.027784, 0.574937, 16.426532], [7.325644, 2.599743, 15.050512], [5.923457, 0.98123, 13.450067], [-1.093447, 4.221127, 16.426298], [-1.794643, 6.245185, 15.051501], [6.620506, 4.623683, 13.454064], [1.713859, 1.791211, 16.425945], [1.01198, 3.816067, 15.05227], [-0.38849, 2.197048, 13.454391], [-0.390674, 7.86549, 16.425928], [3.818475, 1.385574, 15.050449], [-2.494307, 8.267461, 13.462298], [5.922848, 6.65119, 16.426287], [0.310006, 0.170392, 15.050597], [3.815184, 7.059746, 13.462647]]}}, "notes_on_the_results": {"warnings": ["One barrier is too near zero for this method to settle the type of alignment."]}, "run_times": ["r²SCAN+rVV10 relaxation of a free sheet in VASP, on 9×9 k-points, 2 runs (3 atoms): 398 to 1,118 s each on 16 vCPUs (AMD EPYC).", "r²SCAN and HSE06 bands of a free sheet in VASP, on 12×12 k-points, 2 runs (3 atoms): 125 to 145 s each on 16 vCPUs (Intel Xeon).", "r²SCAN bands of a free sheet with spin–orbit coupling in VASP, on 24×24 k-points, 2 runs (3 atoms): 272 to 318 s each on 16 vCPUs (AMD EPYC, Intel Xeon).", "r²SCAN+rVV10 search for the stack's spacing in VASP, on 3×3 k-points (42 atoms): 1,641 s on 16 vCPUs (AMD EPYC).", "r²SCAN+rVV10 relaxation of the stack in VASP, on 3×3 k-points (42 atoms): 1,416 s on 16 vCPUs (Intel Xeon).", "r²SCAN+rVV10 energy and dipole of the stack in VASP, on 3×3 k-points (42 atoms): 835 s on 16 vCPUs (AMD EPYC).", "r²SCAN+rVV10 energy and dipole of the stack's lower sheet in VASP, on 3×3 k-points (21 atoms): 474 s on 16 vCPUs (Intel Xeon).", "r²SCAN+rVV10 energy and dipole of the stack's upper sheet in VASP, on 3×3 k-points (21 atoms): 750 s on 16 vCPUs (AMD EPYC)."]}